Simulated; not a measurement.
{"formula": "BaSrMgNbO6", "space_group": "F-43m", "property": "electric field gradients and quadrupole couplings", "method": {"name": "r²SCAN", "program": "dft", "known_error": "In our tests on 74 crystals, none a known magnet or with a U, 83 quadrupole couplings lay typically 10% from the measured ones, but small ones can be far off, and in four salts with nearly degenerate d orbitals Fe's Mössbauer splittings were mostly 1.6 to 3 times too large."}, "notes": ["The gradients are for atoms at rest. Vzz is the tensor's principal value of largest size. A coupling is the size of eQVzz/h, for the isotope's tabulated quadrupole moment Q (Stone, IAEA, INDC(NDS)-0833, 2021).", "The gradients are those of the magnetic state, whose order, uneven filling of the orbitals or slight distortion can give a site a gradient or an asymmetry that the structure's symmetry forbids. Where it makes a site's atoms differ, the largest is given. An NQR line leaves out the hyperfine field of that order, which would split it.", "The remaining notes are on the crystal's structure and ground state.", "r²SCAN can give a metal moments that are too large, or that the real one lacks, and can choose the wrong order."], "caution": "The crystal's structure or ground state is in some doubt; see the notes after the results.", "structure": {"cell": {"a": 8.106}, "sites": [["Ba", "4a", 0, 0, 0], ["Sr", "4b", 0.5, 0.5, 0.5], ["Mg", "4c", 0.25, 0.25, 0.25], ["Nb", "4d", 0.75, 0.75, 0.75], ["O", "24g", 0.5054, 0.25, 0.25]], "relaxed_in": "r²SCAN", "starting_structure": "a calculated one from the Alexandria database"}, "values": {"sites": {"Ba": {"Vzz_1e21_V_per_m2": 0.0}, "Sr": {"Vzz_1e21_V_per_m2": 0.0}, "Mg": {"Vzz_1e21_V_per_m2": 0.0}, "Nb": {"Vzz_1e21_V_per_m2": 0.0}, "O": {"Vzz_1e21_V_per_m2": -2.84, "asymmetry": 0.68, "Vzz_axis": "along ⟨100⟩ (along its bonds to Mg and Nb)", "isotope": "17O", "quadrupole_coupling_size_MHz": 1.75, "highest_NQR_line_MHz": 0.49}}}, "ground_state": {"method": "r²SCAN", "program": "dft", "energy_above_hull_meV_per_atom": 94, "magnetic_order": "ferromagnetic"}, "notes_on_the_results": {"notes": ["By Löwdin's projections, O's p orbital along the axis of Vzz holds 1.72 electrons, and the two across it 1.63 each on average. These counts move charge from anions to cations, so they compare only between sites with like neighbours, and to about 0.03 electron. In our tests an imbalance of under 0.2 electron followed the gradient poorly.", "The remaining notes are on the crystal's structure and ground state.", "The crystal's carriers and moments are those of holes in its anions' p bands. A functional without exact exchange spreads such holes too far, and so can a hybrid on the same symmetric structure. A real crystal would probably trap them, on single anions or in bonds between two, and not be a magnetic metal."]}, "run_times": {"this_property": ["r²SCAN single point with electric field gradients (10 atoms, 14×14×14 k-mesh, spin-polarised): 23 s on 16 vCPUs (AMD EPYC).", "r²SCAN single point with electric field gradients (10 atoms, 11×11×11 k-mesh, spin-polarised): 67 s on 4 vCPUs (Intel Xeon).", "r²SCAN single point (10 atoms, 9×9×9 k-mesh, spin-polarised): 78 s on 4 vCPUs (Intel Xeon).", "Together these used 16 vCPU-minutes."]}}